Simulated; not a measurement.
{"material": "amorphous SiO₂/largely crystalline HfO₂ with an oxide layer of 50% Ba and 50% Tl", "family": "dipole layers between amorphous silica and largely crystalline hafnia", "design": {"dopant": "Tl", "codopant": "Ba", "share": 50}, "added_cations_1e14_per_cm2": {"Ba": 3.63, "Tl": 3.63}, "method": "Learned potentials made this structure. NEP89 quenched the two films, and PET-MAD relaxed them, and then, with every mass set to 25 u, melted the middle of the stack at 5000 K, held it at 3200 K for 4.5 ps, cooled it to 1400 K in 9 ps and then to 100 K, and relaxed it. r²SCAN at 500 eV (PAW, Γ point, dipole correction) then relaxed it for up to 12 steps, towards 0.12 eV/Å. Atoms tagged 0 stayed where the potentials put them, and those tagged 2 moved as one body. The undoped stacks' and crystalline oxides' values were calculated beforehand in the DFT code, with the same PAW files. A threshold shift is the vacuum step of a blank, which is the same stack with a layer of HfO₂, less this stack's.", "check_against_measurements": "This method missed its check: for six elements, differences between mean shifts were 0.32 V off, where 0.25 was allowed and predicting no change gives 0.44. That supports a large change's direction, and not its size. The other quantities are unchecked. No measured shift was compared for Ba. No measured shift was compared for Tl.", "limits": "There is no silicon channel, gate metal or fixed charge, and the layer was put at the interface by hand. The potentials have no explicit long-range electrostatics. PET-MAD's energies favour large dipoles more than r²SCAN's do, so it probably exaggerates differences between layers. The slab's free faces can set its gap. The melt's height is fixed by an assumed volume for each oxide, which the added thickness mostly repeats.", "note": "This is one small glass. Its step scatters from glass to glass by 0.6 to 1.2 V, depending on the layer, so only the mean of many is a prediction. A state's shares are as the DFT code divides it among the atoms, and another division would give other shares.", "zero_of_the_shifts": "The blank only adds HfO₂ to HfO₂, which should shift nothing, yet its vacuum step lies 0.26 ± 0.05 V from that of the stack with no layer, for an unknown cause. So the zero of these shifts is unsure by about that much, and those from the blank were mostly more negative than the measured ones.", "threshold_shift_of_all_cells_V": {"mean": -1.198, "standard_error": 0.087, "cells": 123, "mean_from_the_stack_with_no_layer": -0.944}, "r2SCAN": {"vacuum_step_hafnia_less_silica_eV": -0.262, "slab_gap_eV": 3.668, "highest_filled_state_shares": {"O": 0.87, "Si": 0.0, "Hf": 0.05, "Tl": 0.07, "Ba": 0.01}, "lowest_empty_state_shares": {"O": 0.46, "Si": 0.06, "Hf": 0.01, "Tl": 0.47, "Ba": 0.01}, "threshold_shift_V": -0.909, "largest_force_left_eV_per_angstrom": 1.655, "dopants": {"Ba": {"effective_coordination_number": 4.82, "oxygen_bond_angstrom": 2.689, "share_of_its_oxygens_on_Si": 0.33, "share_of_its_oxygens_on_Hf": 0.78}, "Tl": {"effective_coordination_number": 3.31, "oxygen_bond_angstrom": 2.581, "share_of_its_oxygens_on_Si": 0.67, "share_of_its_oxygens_on_Hf": 0.33}}, "Si_O_Si_bridges": 44, "oxygens_on_one_Si": 9, "O_O_bonds": 0}, "structure_from_the_learned_potentials": {"cell_angstrom": [10.5, 10.5, 29.0], "elements": "O O O O O Si Si O O O O O O O Si O O Si O O O Si Si Si Si O O Si O O O Si O Si O O O O O O O Si O O O Si O Si O O Si Si O O Si O Si O O Si Si O O O Si O Si O O Si O Si Hf Hf Hf Hf Hf O O O O Hf O O Hf O Hf Hf Hf O O O O Hf O Hf O O O O O O O O O O O O O O O Hf Hf O Hf O Hf O O O Hf O Hf O O O O Hf O Hf O Hf Hf Hf O O O O O O O O O Hf O Tl Tl O Tl Ba Ba Ba O O O O Ba Tl", "tags": "11101111001111100001111010001011000001101101100001000001001011000110000121212121212221212211122211122221221121121221221211112211111121221221221111111111111111", "positions_angstrom": [[2.937, 8.377, 12.503], [2.506, 7.397, 10.118], [1.891, 4.765, 9.954], [6.349, 4.383, 5.578], [6.805, 8.903, 9.148], [3.286, 7.121, 11.524], [1.056, 5.354, 11.267], [4.911, 7.132, 11.295], [3.03, 7.819, 5.93], [0.044, 4.913, 8.308], [10.47, 0.156, 9.888], [8.159, 3.516, 11.904], [9.558, 8.514, 14.746], [6.143, 4.968, 11.299], [2.767, 9.941, 11.97], [4.617, 9.996, 6.099], [5.6, 1.878, 5.584], [1.66, 4.864, 8.365], [2.139, 3.711, 7.332], [10.415, 6.555, 11.272], [7.742, 7.152, 11.26], [6.594, 3.42, 11.427], [2.475, 8.738, 9.217], [7.954, 4.515, 5.842], [6.33, 6.442, 10.686], [3.749, 8.804, 8.279], [10.024, 2.492, 7.264], [2.183, 3.877, 5.712], [6.499, 2.72, 9.909], [4.959, 3.397, 7.658], [1.226, 10.366, 12.358], [9.557, 3.028, 11.306], [3.728, 3.622, 5.282], [8.817, 10.15, 5.978], [9.662, 0.844, 5.247], [1.021, 2.878, 5.116], [1.15, 9.013, 8.277], [5.758, 2.564, 12.459], [6.384, 6.358, 9.08], [2.187, 6.271, 7.77], [0.259, 4.029, 11.804], [1.229, 1.233, 16.427], [5.723, 0.973, 8.057], [9.572, 8.212, 9.477], [2.718, 9.913, 10.323], [6.803, 7.678, 8.129], [1.872, 5.429, 5.303], [10.202, 9.527, 8.761], [5.679, 7.827, 6.96], [3.941, 0.292, 12.564], [5.149, 3.364, 6.03], [10.038, 2.383, 5.636], [9.385, 9.998, 7.48], [8.171, 4.303, 7.458], [5.798, 0.552, 6.475], [3.952, 2.074, 9.716], [9.48, 3.697, 8.206], [8.848, 3.365, 5.096], [3.76, 8.536, 18.133], [4.233, 8.568, 6.765], [9.264, 7.716, 10.978], [9.402, 3.066, 9.69], [7.244, 10.468, 6.095], [8.555, 5.945, 5.326], [9.135, 7.288, 6.045], [2.192, 10.404, 16.384], [5.273, 2.341, 8.874], [8.223, 7.359, 7.404], [0.26, 7.228, 6.223], [1.817, 6.752, 6.258], [8.934, 8.699, 5.244], [10.344, 0.032, 11.516], [0.857, 1.338, 23.468], [4.952, 5.029, 19.743], [3.451, 3.088, 22.383], [10.3, 8.444, 19.686], [8.7, 6.588, 22.36], [3.626, 3.151, 20.256], [2.335, 4.836, 22.087], [6.255, 6.45, 20.253], [7.58, 4.839, 22.075], [2.303, 3.145, 18.471], [4.822, 3.092, 23.856], [7.264, 10.082, 23.893], [6.116, 1.336, 23.479], [1.008, 1.24, 18.074], [3.452, 6.59, 22.38], [7.648, 2.885, 18.322], [8.698, 10.088, 22.359], [2.008, 3.085, 23.904], [8.947, 10.127, 20.21], [9.01, 1.39, 18.184], [9.458, 9.166, 11.799], [6.117, 4.838, 23.476], [10.066, 3.087, 23.835], [0.861, 4.835, 23.47], [1.909, 2.723, 16.35], [7.189, 3.023, 16.424], [7.439, 10.18, 16.321], [4.861, 1.344, 21.898], [4.862, 8.338, 21.896], [7.265, 6.588, 23.891], [2.007, 6.588, 23.896], [3.943, 10.119, 20.186], [7.581, 8.337, 22.072], [10.108, 1.341, 21.878], [6.095, 3.4, 19.5], [8.888, 3.014, 20.242], [10.109, 8.342, 21.88], [8.896, 4.526, 18.122], [4.998, 6.47, 18.174], [6.118, 8.335, 23.475], [8.829, 10.237, 14.943], [7.265, 3.089, 23.893], [0.86, 8.339, 23.467], [3.483, 6.54, 20.244], [3.45, 10.091, 22.379], [4.821, 10.091, 23.851], [9.265, 8.69, 18.016], [2.006, 10.088, 23.9], [2.511, 10.022, 18.542], [9.436, 6.604, 20.091], [4.886, 1.54, 19.788], [6.605, 8.823, 18.93], [10.067, 6.589, 23.834], [4.821, 6.589, 23.856], [2.571, 6.393, 16.128], [5.036, 8.041, 19.727], [1.049, 10.139, 19.994], [2.831, 6.552, 18.048], [3.691, 4.491, 18.035], [10.147, 4.71, 19.698], [8.698, 3.088, 22.36], [10.279, 1.313, 19.786], [2.333, 1.34, 22.085], [10.109, 4.836, 21.882], [0.908, 3.007, 19.942], [2.336, 8.341, 22.086], [4.859, 4.842, 21.897], [1.379, 8.049, 18.512], [10.065, 10.094, 23.833], [7.58, 1.337, 22.081], [7.584, 0.266, 13.551], [7.869, 10.146, 18.276], [3.552, 1.4, 18.326], [2.408, 1.195, 8.066], [9.376, 3.706, 15.494], [6.459, 1.082, 18.691], [3.331, 2.721, 12.058], [1.475, 8.301, 15.011], [7.568, 6.72, 17.682], [5.756, 1.419, 14.986], [9.779, 1.509, 11.873], [1.271, 5.107, 18.576], [10.409, 1.02, 15.488], [2.377, 5.881, 12.137], [6.337, 10.356, 11.234], [3.746, 4.517, 15.452]]}, "structure_after_r2SCAN": {"cell_angstrom": [10.5, 10.5, 29.0], "elements": "O O O O O Si Si O O O O O O O Si O O Si O O O Si Si Si Si O O Si O O O Si O Si O O O O O O O Si O O O Si O Si O O Si Si O O Si O Si O O Si Si O O O Si O Si O O Si O Si Hf Hf Hf Hf Hf O O O O Hf O O Hf O Hf Hf Hf O O O O Hf O Hf O O O O O O O O O O O O O O O Hf Hf O Hf O Hf O O O Hf O Hf O O O O Hf O Hf O Hf Hf Hf O O O O O O O O O Hf O Tl Tl O Tl Ba Ba Ba O O O O Ba Tl", "tags": "11101111001111100001111010001011000001101101100001000001001011000110000121212121212221212211122211122221221121121221221211112211111121221221221111111111111111", "positions_angstrom": [[2.823, 8.327, 12.533], [2.521, 7.361, 10.097], [1.937, 4.71, 9.932], [6.349, 4.383, 5.578], [6.809, 8.935, 9.093], [3.283, 7.132, 11.521], [1.088, 5.368, 11.198], [4.898, 7.209, 11.297], [3.03, 7.819, 5.93], [0.044, 4.913, 8.308], [10.484, 0.263, 9.81], [8.165, 3.714, 11.82], [9.236, 7.451, 13.116], [6.061, 5.019, 11.261], [2.68, 9.907, 12.029], [4.617, 9.996, 6.099], [5.6, 1.878, 5.584], [1.66, 4.864, 8.365], [2.139, 3.711, 7.332], [10.506, 6.58, 11.222], [7.706, 7.183, 11.191], [6.623, 3.512, 11.296], [2.475, 8.718, 9.223], [7.954, 4.515, 5.842], [6.308, 6.499, 10.667], [3.749, 8.804, 8.279], [10.024, 2.492, 7.264], [2.183, 3.877, 5.712], [6.609, 2.872, 9.759], [4.959, 3.397, 7.658], [1.164, 10.45, 12.287], [9.548, 3.138, 11.293], [3.728, 3.622, 5.282], [8.817, 10.15, 5.978], [9.662, 0.844, 5.247], [1.021, 2.878, 5.116], [1.15, 9.013, 8.277], [5.845, 2.526, 12.231], [6.344, 6.38, 9.06], [2.187, 6.271, 7.77], [0.294, 4.069, 11.796], [0.729, -0.452, 15.974], [5.723, 0.973, 8.057], [9.592, 8.314, 9.69], [2.737, 9.865, 10.367], [6.803, 7.678, 8.129], [1.872, 5.429, 5.303], [10.202, 9.527, 8.761], [5.679, 7.827, 6.96], [3.847, 0.218, 12.691], [5.149, 3.364, 6.03], [10.038, 2.383, 5.636], [9.385, 9.998, 7.48], [8.171, 4.303, 7.458], [5.798, 0.552, 6.475], [4.076, 2.047, 9.776], [9.48, 3.697, 8.206], [8.848, 3.365, 5.096], [3.233, 6.772, 17.648], [4.233, 8.568, 6.765], [9.254, 7.77, 11.258], [9.428, 3.084, 9.681], [7.244, 10.468, 6.095], [8.555, 5.945, 5.326], [9.135, 7.288, 6.045], [1.662, 8.69, 15.866], [5.34, 2.365, 8.862], [8.223, 7.359, 7.404], [0.26, 7.228, 6.223], [1.817, 6.752, 6.258], [8.934, 8.699, 5.244], [10.303, 0.171, 11.437], [0.288, -0.486, 22.999], [4.414, 3.219, 19.307], [2.883, 1.264, 21.914], [9.756, 6.638, 19.233], [8.131, 4.764, 21.891], [3.064, 1.289, 19.784], [1.766, 3.012, 21.618], [5.728, 4.649, 19.754], [7.011, 3.014, 21.606], [1.76, 1.37, 18.031], [4.254, 1.268, 23.387], [6.696, 8.258, 23.424], [5.548, -0.488, 23.01], [0.483, -0.539, 17.614], [2.884, 4.765, 21.911], [7.095, 1.06, 17.933], [8.129, 8.263, 21.89], [1.44, 1.261, 23.435], [8.394, 8.286, 19.704], [8.454, -0.425, 17.711], [9.32, 9.421, 11.825], [5.548, 3.013, 23.007], [9.498, 1.263, 23.366], [0.292, 3.011, 23.001], [1.508, 0.974, 15.956], [6.291, 1.263, 16.118], [7.148, 8.301, 15.711], [4.293, -0.48, 21.429], [4.293, 6.514, 21.427], [6.697, 4.764, 23.422], [1.439, 4.764, 23.428], [3.372, 8.317, 19.717], [7.012, 6.513, 21.603], [9.54, -0.483, 21.409], [5.552, 1.539, 19.132], [8.333, 1.18, 19.783], [9.541, 6.518, 21.411], [8.344, 2.661, 17.651], [4.456, 4.675, 17.692], [5.55, 6.511, 23.006], [8.354, 8.883, 14.2], [6.696, 1.265, 23.424], [0.292, 6.515, 22.998], [2.958, 4.742, 19.774], [2.881, 8.267, 21.91], [4.252, 8.267, 23.382], [8.758, 6.817, 17.524], [1.438, 8.264, 23.431], [1.966, 8.238, 18.098], [8.883, 4.789, 19.601], [4.363, -0.282, 19.327], [6.058, 7.042, 18.411], [9.499, 4.765, 23.365], [4.252, 4.765, 23.387], [2.071, 4.703, 15.686], [4.499, 6.253, 19.249], [0.5, 8.348, 19.533], [2.269, 4.783, 17.596], [3.156, 2.715, 17.641], [9.583, 2.886, 19.224], [8.129, 1.264, 21.891], [9.72, -0.49, 19.324], [1.765, -0.484, 21.616], [9.54, 3.012, 21.413], [0.344, 1.2, 19.473], [1.767, 6.517, 21.618], [4.291, 3.018, 21.428], [0.853, 6.289, 18.048], [9.496, 8.269, 23.364], [7.012, -0.487, 21.612], [6.958, -0.511, 13.387], [7.384, 8.304, 17.724], [3.084, -0.406, 17.808], [2.442, 1.228, 8.213], [7.886, 1.831, 14.451], [5.882, -0.774, 18.091], [3.426, 2.704, 12.092], [0.905, 6.612, 14.604], [7.033, 4.85, 17.365], [4.835, -0.636, 15.338], [9.706, 1.617, 11.848], [0.728, 3.322, 18.143], [9.87, -0.53, 15.073], [2.412, 5.842, 12.107], [6.112, 10.418, 11.124], [3.724, 2.972, 15.305]]}, "run_times": ["melt and quench of 2 cells with the learned potential PET-MAD, 64 runs (158 atoms): 1,939 to 5,186 s each on 4 vCPUs (AMD EPYC, Intel Xeon).", "r²SCAN relaxation, 123 runs (158 atoms): 122 to 1,612 s each on 16 vCPUs (AMD EPYC, Intel Xeon).", "HSE06 single point, 4 runs (158 atoms): 371 to 1,193 s each on 16 vCPUs (AMD EPYC, Intel Xeon)."]}